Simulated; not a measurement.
{"title": "Al(CH₃)₂* → AlCH₃* + CH₃(g), at a surface As atom on GaAs(110)", "sort": "desorption of a radical", "process": "epitaxy on GaAs from the vapour, or its doping, pretreatment or contamination", "equation": "Al(CH₃)₂* → AlCH₃* + CH₃(g)", "surface": "GaAs(110): unreconstructed, and the face of cleavage rather than the usual one of growth. It is clean but for the reacting site. The site is two bonded surface atoms (Ga and As), of which the first bears CH₃ and the second Al(CH₃)₂. The step takes place at the second of those two atoms. In the equation, * marks a group on the surface.", "series": [{"series": "desorption of a radical, as the reaction changes (crystal: GaAs; face: (110); cover of the other sites: none; other atom's group: CH₃; at a surface As atom)", "what_changes": "the reaction", "here": "Al(CH₃)₂* → AlCH₃* + CH₃(g)"}, {"series": "desorption of a radical, as the crystal changes (reaction: Al(CH₃)₂* → AlCH₃* + CH₃(g); face: (110); cover of the other sites: none; group's atom: the anion; other atom's group: CH₃)", "what_changes": "the crystal", "here": "GaAs, at a surface As atom"}], "method": {"slab": "The slab has 5 atomic layers, and was built at the bulk's r²SCAN+rVV10 lattice constants. Its lowest layer is held, as is the underside's ending of H. The top's reconstruction and cover were chosen, and weren't tested against others. For this record DFT relaxed all but the 24 held atoms of the slab's 85 (AlGa₃₀As₃₀C₃H₂₁), in a periodic cell of 11.98 by 11.30 Å at 90° (1.35 nm²) that is 27.5 Å high.", "dft": "Plane-wave PAW DFT in our DFT code, with a cutoff of 510 eV (around which the plane waves fade out), a 2×2 mesh of k-points shifted from Γ by 0.5 and 0.5 of a step, Gaussian smearing of 0.02 eV and a dipole correction. Each gas is one molecule in a box, at the same cutoff. Structures were converged on r²SCAN+rVV10's own forces, to 0.03 eV/Å unless a doubt says otherwise, by our optimiser, in which a learned potential only chooses the next point. Each energy is then a single point with a search for lower electronic states, magnetic ones included. The values in HSE06-D3(BJ), rev-vdW-DF2, RPBE and ωB97M-V are such single points on r²SCAN+rVV10's structures, and not those methods' own minima or saddles. RPBE has no dispersion term, so can put a state that dispersion binds, as it does a large adsorbed molecule, far too high.", "search": "Where a state's sites or forms were searched, that was done with the potential PET-MAD (PET-MAD-S 1.6, learned from r²SCAN without spin), with D3(BJ) added. DFT relaxed the lowest few, and its lowest is given, passing over any that were seen to have split or swapped atoms. A lower form may exist.", "warnings": "The optimiser's points go through the program's interface for dynamics, which can warn of a trajectory's energy whenever the search jumps to an unrelated structure. A real change of electronic state at a given structure shows against its single point, and is then listed as a doubt."}, "known_errors": ["Too few measurements were found to check this sort of step. Against the measured barrier to methyl's desorption from GaAs(001), whose face and coverage needn't be ours, r²SCAN+rVV10 was 0.37 eV too low (19% of its size). On the same structures the error was 0.26 eV (13%) in HSE06-D3(BJ), 0.36 eV (18%) in rev-vdW-DF2, 0.74 eV (38%) in RPBE.", "On our structures, mostly of non-metals, VASP's single points repeated 133 of r²SCAN+rVV10's barriers to 0.008 eV on average (1% of their mean size), and 159 reaction energies to 0.012 eV (1%). A finer k-mesh moved such values by under 0.01 eV on average (under 1%), and by 0.17 eV at most.", "Energies are electronic ones, extrapolated to no smearing, with no zero-point, thermal or entropy terms and no spin–orbit coupling. They hold for this slab and coverage, and the slab's size wasn't varied for this case."], "values": [{"quantity": "desorption energy", "definition": "The energy that it takes to break the Al–C bond and carry the radical to the gas, with the surface relaxed before and after. No path between the two was calculated.", "eV": {"r²SCAN+rVV10": 2.96, "HSE06-D3(BJ)": 3.13, "rev-vdW-DF2": 2.98}}], "states": {"about": "All of these are r²SCAN+rVV10's, unless a key names another method. An atom's number is its place in the cell, and a bonded neighbour is any atom within about 1.3 times the sum of the covalent radii, which at a saddle can be a mere contact. Atoms' moments are Hirshfeld's. A slab's gap and edges are those of the whole thin slab at its k-points, surface states and underside included, so they aren't the material's own. Those points omit Γ, so they can overstate even the slab's gap, and serve only to compare states. Where a molecule has no bound empty level, its LUMO is a state of its box. The dipole is the whole cell's, and is positive where its positive end is on top.", "each": [{"state": "the surface before", "formula": "AlGa₃₀As₃₀C₃H₂₁", "forms_relaxed_by_dft": 2, "bonded_neighbours_Å": {"Al77": "C82 1.95, C78 1.95, As2 2.44", "C78": "H80 1.09, H81 1.09, H79 1.10, Al77 1.95"}, "bader_charges_e": {"Al77": 2.25, "C78": -0.79}, "gap_eV": {"r²SCAN+rVV10": 1.8, "HSE06-D3(BJ)": 2.19}, "band_edges_from_the_vacuum_eV": {"r²SCAN+rVV10": {"highest_filled": -5.09, "lowest_empty": -3.29}, "HSE06-D3(BJ)": {"highest_filled": -5.29, "lowest_empty": -3.1}}, "dipole_e_Å": 0.16, "positions_Å": "As2 4.03 1.32 15.24; Al77 3.90 -0.64 16.70; C78 5.61 -1.28 17.38; H79 5.95 -0.60 18.17; H80 5.54 -2.28 17.82; H81 6.43 -1.27 16.66; C82 2.20 -1.32 17.35"}, {"state": "the surface after", "formula": "AlGa₃₀As₃₀C₂H₁₈", "forms_relaxed_by_dft": 2, "bader_charges_e": {"Al77": 2.12}, "moments_muB": {"cell": 1.0, "Ga6": 0.46, "As3": 0.13}, "gap_eV": {"r²SCAN+rVV10": 0.85, "HSE06-D3(BJ)": 1.09}, "band_edges_from_the_vacuum_eV": {"r²SCAN+rVV10": {"highest_filled": -4.47, "lowest_empty": -3.63}, "HSE06-D3(BJ)": {"highest_filled": -4.55, "lowest_empty": -3.47}}, "dipole_e_Å": 0.02, "positions_Å": "As1 0.09 1.22 15.36; As2 3.94 1.23 15.31; As22 1.99 -1.47 13.27; Al77 2.03 -0.24 15.89; C78 2.07 -1.53 17.35"}, {"state": "CH₃ in the gas", "formula": "CH₃", "bonded_neighbours_Å": {"C1": "H4 1.08, H3 1.08, H2 1.08"}, "bader_charges_e": {"C1": -0.1}, "moments_muB": {"molecule": 1.0, "C1": 0.82}, "homo_lumo_gap_eV": {"r²SCAN+rVV10": 3.84, "HSE06-D3(BJ)": 4.4}}]}, "run_times": ["relaxations with the learned potential PET-MAD and D3(BJ), 2 runs (81 to 85 atoms): 67 to 142 s each on 8 vCPUs (Intel Xeon).", "r²SCAN+rVV10 relaxation in our DFT code, with the learned potential PET-MAD choosing the steps, 4 runs (81 to 85 atoms): 79 to 1,005 s each on 16 vCPUs (AMD EPYC, Intel Xeon).", "r²SCAN+rVV10 single point in our DFT code, with a search for lower electronic states, 4 runs (81 to 85 atoms): 191 to 597 s each on 16 vCPUs (AMD EPYC, Intel Xeon).", "rev-vdW-DF2 single point in our DFT code, with a search for lower electronic states, 2 runs (81 to 85 atoms): 102 to 222 s each on 16 vCPUs (AMD EPYC, Intel Xeon).", "RPBE single point in our DFT code, with a search for lower electronic states, 2 runs (81 to 85 atoms): 170 to 256 s each on 16 vCPUs (AMD EPYC 9755, Intel Xeon).", "HSE06-D3(BJ) single point in our DFT code, with a search for lower electronic states (85 atoms): 24 s on one H100.", "ωB97M-V single point in our DFT code, with a search for lower electronic states (85 atoms): 68 s on one H100.", "HSE06-D3(BJ) single point in our DFT code, with a search for lower electronic states (81 atoms): 417 s on 32 vCPUs (AMD EPYC).", "r²SCAN+rVV10 relaxation of a molecule in our DFT code, with the learned potential PET-MAD choosing the steps (4 atoms): 38 s on 8 vCPUs (AMD EPYC).", "r²SCAN+rVV10 single point of a molecule in our DFT code, with a search for lower electronic states (4 atoms): 19 s on 8 vCPUs (AMD EPYC).", "rev-vdW-DF2 single point of a molecule in our DFT code, with a search for lower electronic states (4 atoms): 12 s on 8 vCPUs (AMD EPYC).", "RPBE single point of a molecule in our DFT code, with a search for lower electronic states (4 atoms): 8 s on 8 vCPUs (AMD EPYC).", "HSE06-D3(BJ) single point of a molecule in our DFT code, with a search for lower electronic states (4 atoms): 12 s on 8 vCPUs (AMD EPYC).", "ωB97M-V single point of a molecule in our DFT code, with a search for lower electronic states (4 atoms): 27 s on 8 vCPUs (AMD EPYC)."]}